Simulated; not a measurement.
{"formula": "Ba2Cu4GaGe3", "space_group": "P-4m2", "property": "electric field gradients and quadrupole couplings", "method": {"name": "r²SCAN", "program": "dft", "known_error": "In our tests on 74 crystals, 83 quadrupole couplings of various elements lay typically 10% from the measured ones, and within 25% four times in five, though small ones can be far off."}, "notes": ["The gradients are for atoms at rest. Vzz is the tensor's principal value of largest size. A coupling is the size of eQVzz/h, for the isotope's tabulated quadrupole moment Q (Stone, IAEA, INDC(NDS)-0833, 2021). A site's number counts its element's sites in the structure's order."], "caution": "Some of these results are doubtful; see the notes after them.", "structure": {"cell": {"a": 4.362, "c": 10.528}, "sites": [["Ba", "2g", 0, 0.5, 0.2461], ["Cu", "1a", 0, 0, 0], ["Cu", "1b", 0.5, 0.5, 0], ["Cu", "2g", 0, 0.5, 0.6232], ["Ga", "1c", 0.5, 0.5, 0.5], ["Ge", "1d", 0, 0, 0.5], ["Ge", "2g", 0, 0.5, 0.8828]], "relaxed_in": "r²SCAN", "starting_structure": "a calculated one from the Alexandria database"}, "values": {"sites": {"Ba": {"Vzz_1e21_V_per_m2": 2.16, "asymmetry": 0.62, "isotope": "137Ba", "quadrupole_coupling_size_MHz": 12.3, "highest_NQR_line_MHz": 6.53}, "Cu1": {"Vzz_1e21_V_per_m2": 0.79, "asymmetry": 0.0, "Vzz_axis": "along c", "isotope": "63Cu", "quadrupole_coupling_size_MHz": 4.18, "highest_NQR_line_MHz": 2.09}, "Cu2": {"Vzz_1e21_V_per_m2": 0.66, "asymmetry": 0.0, "Vzz_axis": "along c", "isotope": "63Cu", "quadrupole_coupling_size_MHz": 3.53, "highest_NQR_line_MHz": 1.77}, "Cu3": {"Vzz_1e21_V_per_m2": 1.58, "asymmetry": 0.09, "Vzz_axis": "at right angles to c", "isotope": "63Cu", "quadrupole_coupling_size_MHz": 8.39, "highest_NQR_line_MHz": 4.2}, "Ga": {"Vzz_1e21_V_per_m2": -5.89, "asymmetry": 0.0, "isotope": "69Ga", "quadrupole_coupling_size_MHz": 24.4, "highest_NQR_line_MHz": 12.2}, "Ge1": {"Vzz_1e21_V_per_m2": -9.49, "asymmetry": 0.0, "isotope": "73Ge", "quadrupole_coupling_size_MHz": 45.0, "highest_NQR_line_MHz": 7.49}, "Ge2": {"Vzz_1e21_V_per_m2": 4.74, "asymmetry": 0.22, "isotope": "73Ge", "quadrupole_coupling_size_MHz": 22.4, "highest_NQR_line_MHz": 3.73}}}, "ground_state": {"method": "r²SCAN", "program": "dft", "energy_above_hull_meV_per_atom": 102, "magnetic_order": "none"}, "notes_on_the_results": {"notes": ["At Cu2, a coarser mesh of k-points changes the gradient by 8%.", "At Cu3, a coarser mesh of k-points changes the gradient by 9%.", "By Löwdin's projections, Cu1's d orbitals hold 9.69 electrons, and dxy + dx²−y² − (dxz + dyz)/2 − dz² is 0.00, with z along the axis of Vzz; Cu2's d orbitals hold 9.69 electrons, and dxy + dx²−y² − (dxz + dyz)/2 − dz² is −0.01, with z along the axis of Vzz; Cu3's d orbitals hold 9.70 electrons, and dxy + dx²−y² − (dxz + dyz)/2 − dz² is +0.02, with z along the axis of Vzz. These counts move charge from anions to cations, so they compare only between sites with like neighbours, and to about 0.03 electron. A positive imbalance makes Vzz more positive, but uneven p orbitals, which aren't counted, often outweigh it.", "At Ba, Ga, Ge1 and Ge2, a coarser mesh of k-points may change the gradient by up to a quarter, or by 0.04 × 10²¹ V/m² where it is small."]}, "run_times": {"this_property": ["r²SCAN single point with electric field gradients, 2 runs (10 atoms): 26 s (968 k-points) and 41 s (1,960 k-points) on 16 vCPUs (AMD EPYC).", "r²SCAN single point (10 atoms, 432 k-points): 40 s on 4 vCPUs (AMD EPYC).", "Together these used 21 vCPU-minutes."]}}